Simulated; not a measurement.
{"formula": "Lu2Ni17", "space_group": "P6_3/mmc", "property": "electric field gradients and quadrupole couplings", "method": {"name": "r²SCAN", "program": "our DFT code", "known_error": "In our tests on 74 crystals, none a known magnet or with a U, 83 quadrupole couplings lay typically 10% from the measured ones, but small ones can be far off, and in four salts with nearly degenerate d orbitals Fe's Mössbauer splittings were mostly 1.6 to 3 times too large."}, "notes": ["The gradients are for atoms at rest. Vzz is the tensor's principal value of largest size. A coupling is the size of eQVzz/h, for the isotope's tabulated quadrupole moment Q (Stone, IAEA, INDC(NDS)-0833, 2021). A site's number counts its element's sites in the structure's order.", "Spin–orbit coupling is left out, which can move the gradients at and beside Lu. In our tests it moved some heavy elements' by next to nothing, and Bi's in Bi₂Se₃ by over half.", "The gradients are those of the magnetic state, whose order, uneven filling of the orbitals or slight distortion can give a site a gradient or an asymmetry that the structure's symmetry forbids. Where it makes a site's atoms differ, the largest is given. An NQR line leaves out the hyperfine field of that order, which would split it.", "The remaining notes are on the crystal's structure and ground state.", "r²SCAN can give a metal moments that are too large, or that the real one lacks, and can choose the wrong order."], "caution": "Some of these results are doubtful; see the notes after them.", "values": {"sites": {"Lu1": {"Vzz_1e21_V_per_m2": 12.3, "asymmetry": 0.0, "Vzz_axis": "along c", "isotope": "175Lu", "quadrupole_coupling_size_MHz": 1039, "highest_NQR_line_MHz": 223}, "Lu2": {"Vzz_1e21_V_per_m2": -0.88, "asymmetry": 0.0, "Vzz_axis": "along c (towards a neighbouring Ni)", "isotope": "175Lu", "quadrupole_coupling_size_MHz": 74.6, "highest_NQR_line_MHz": 16.0}, "Ni1": {"Vzz_1e21_V_per_m2": null}, "Ni2": {"Vzz_1e21_V_per_m2": -0.83, "asymmetry": 0.54, "isotope": "61Ni", "quadrupole_coupling_size_MHz": 3.23, "highest_NQR_line_MHz": 1.69}, "Ni3": {"Vzz_1e21_V_per_m2": -1.87, "asymmetry": 0.44, "isotope": "61Ni", "quadrupole_coupling_size_MHz": 7.33, "highest_NQR_line_MHz": 3.78}, "Ni4": {"Vzz_1e21_V_per_m2": 1.29, "asymmetry": 0.43, "isotope": "61Ni", "quadrupole_coupling_size_MHz": 5.04, "highest_NQR_line_MHz": 2.6}}}, "structure": {"cell": {"a": 8.172, "c": 7.901}, "sites": [["Lu", "2b", 0, 0, 0.25], ["Lu", "2c", "1/3", "2/3", 0.25], ["Ni", "4f", "1/3", "2/3", 0.6019], ["Ni", "6g", 0.5, 0, 0], ["Ni", "12j", 0.3708, 0.0434, 0.25], ["Ni", "12k", 0.1653, 0.3306, 0.022]], "relaxed_in": "r²SCAN", "starting_structure": "a calculated one from the Materials Project"}, "ground_state": {"method": "r²SCAN", "program": "our DFT code", "energy_above_hull_meV_per_atom": 11, "magnetic_order": "ferromagnetic"}, "notes_on_the_results": {"notes": ["In 10²¹ V/m², Vzz comes out as +0.25 (asymmetry 0.00) at Ni1. That isn't given as a value, since it changes much with the k-points.", "At Lu2, a coarser mesh of k-points changes the gradient by 9%.", "The gradient at Ni2, Ni3 and Ni4 is less sure than the known error says. In our repeats of gradients over 0.3 × 10²¹ V/m² that passed our other checks, our DFT code's and VASP's sizes differed by over a quarter at 17 of 48 sites of Ni and 12 of 44 of Ir, against 4% of all others.", "At Ni2, Ni3 and Ni4, a coarser mesh of k-points may change the gradient by up to a quarter, or by 0.04 × 10²¹ V/m² where it is small."]}, "run_times": {"this_property": ["Our DFT code, r²SCAN single point with electric field gradients, 2 runs (38 atoms, spin-polarised): 2.8 min (150 k-points) and 6.6 min (7×7×7 k-mesh) on 16 vCPUs (Intel Xeon)."]}}